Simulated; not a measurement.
{"formula": "Sr2PdZn", "space_group": "R3m", "property": "Bader charges", "method": {"name": "r²SCAN+rVV10, with Bader's analysis of the density", "program": "our DFT code", "known_error": "In our tests on over 100 crystals, our DFT code's and VASP's mean charges of an element differed by 0.01 e in the median, and by about 0.3 e at most, in perchlorates, where our DFT code's match a calculation with all the electrons."}, "notes": ["Sites are numbered by element in the order of the structure's list, and are given only where an element's atoms differ by 0.05 e or more.", "A Bader charge is not an oxidation state: in a salt it's usually smaller, and in an alloy it also counts how the atoms share the space.", "Our own script averages the atoms' charges, and gives any maximum of the density on a bond between two like atoms of a non-metal or metalloid to those atoms.", "Electrons between the atoms, as in an electride, count as an atom's unless the density has a maximum there."], "structure": {"cell": {"a": 4.401, "c": 23.413}, "sites": [["Sr", "3a", 0, 0, 0], ["Sr", "3a", 0, 0, 0.1735], ["Pd", "3a", 0, 0, 0.4196], ["Zn", "3a", 0, 0, 0.7536]], "relaxed_in": "r²SCAN+rVV10", "starting_structure": "a calculated one from the Open Quantum Materials Database"}, "values": {"mean_charges_e": {"Sr": 0.94, "Pd": -1.47, "Zn": -0.4}, "charges_of_unlike_sites_e": {"Sr1": 0.88, "Sr2": 0.99}, "mean_basin_volumes_Å3": {"Sr": 35.8, "Pd": 34.7, "Zn": 24.6}}, "ground_state": {"method": "r²SCAN+rVV10", "program": "our DFT code", "energy_above_hull_meV_per_atom": 0, "magnetic_order": "none"}, "run_times": {"this_property": ["Our DFT code, r²SCAN+rVV10 single point with Bader charges (4 atoms, 1,728 k-points): 38 s on 4 vCPUs (AMD EPYC)."]}}